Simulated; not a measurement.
{"formula": "TlCl", "space_group": "Pm-3m", "property": "relaxed structure and ground state", "method": {"name": "r²SCAN+D4", "program": "dft", "in_general": "The crystal is relaxed with density functional theory in a plane-wave PAW code, using r²SCAN+D4, with spin. That is r²SCAN, a meta-GGA functional, with the D4 correction for dispersion forces. DFT starts from a learned potential's guess (PET-MAD or PET-OMat) where that lies near the starting structure, and from the starting structure too where the guess goes far. A few collinear magnetic orders are tried wherever a moment survives, and the relaxation keeps the starting symmetry unless such an order lowers it. All this is at 0 K, for perfectly ordered crystals, without zero-point energy, spin–orbit coupling or a Hubbard U. D4 adds an attraction between pairs of atoms, whose strength goes by their elements, their numbers of neighbours and their estimated charges, and a term for triples. For many elements the pairs' strength can change abruptly with the number of neighbours, which put steps of up to 40 meV per atom in the energies of their measured crystals as we scaled the cells. Such steps turned up with Be, Na, Mg, K, Ca, Cr, Mn, Fe, Co, Ni, Rb, Sr, Tc, Ru, Pd, In, Sn, Cs, Ba, Eu, Re, Os, Tl and Pb, though seldom with some of them. Smaller ones, of up to about 7 meV per atom, also turned up with some of the other elements, most often Mo and W.", "caveats": ["Spin–orbit coupling, which is left out, may narrow this gap. In our tests on 202 insulators with thallium, pooled over methods from PBE and r²SCAN to hybrids and G₀W₀, it took 0.15 eV off the gap in the median, and up to 1.0."]}, "notes": ["The dispersion term of r²SCAN+D4 can change abruptly with an atom's number of neighbours. As we scaled measured crystals' cells, this put steps of up to 13 meV per atom in the energies of some with Tl. We didn't check this crystal or its elements' references for such a step. One could make its cell and energy wrong."], "values": {"volume_Å3_per_atom": 28.1, "density_g_per_cm3": 7.09, "formation_energy_eV_per_atom": -1.226, "band_gap_eV": 2.49, "least_direct_gap_eV": 2.49, "magnetic_order": "none"}, "structure": {"cell": {"a": 3.83}, "sites": [["Tl", "1a", 0, 0, 0], ["Cl", "1b", 0.5, 0.5, 0.5]], "relaxed_in": "r²SCAN+D4", "starting_structure": "a measured one from the Crystallography Open Database", "before_relaxation": {"space_group": "Pm-3m", "cell": {"a": 3.834}, "sites": [["Tl", "1a", 0, 0, 0], ["Cl", "1b", 0.5, 0.5, 0.5]]}}, "measured": ["Measured at an unlisted temperature: a = 3.834 Å (Wyckoff, Crystal Structures, volume 1, 1963; COD 9008794). That cell is probably in the old kX units, and so may be 0.2% too short. The relaxed volume is 0.3% smaller."], "notes_on_the_results": {"notes": ["Relaxed TlCl: space group Pm-3m, 2 atoms in the primitive cell, 28.10 Å³ per atom, 7.09 g/cm³", "Neighbours: Tl has 8 Cl at 3.32 Å [TlCl₈ cube]. Cl has 8 Tl at 3.32 Å. The shortest Tl–Tl distance is 3.83 Å.", "Formation energy: −1.226 eV per atom, from hcp Tl (space group P6_3/mmc) and Cl₂ molecules.", "Magnetism: no moments survive from a start with parallel spins.", "Band gap (r²SCAN+D4): 2.49 eV, direct, at X. Spin–orbit coupling, which is left out, may narrow this gap. In our tests on 202 insulators with thallium, pooled over methods from PBE and r²SCAN to hybrids and G₀W₀, it took 0.15 eV off the gap in the median, and up to 1.0."]}, "run_times": {"this_calculation": ["The learned potential PET-MAD, first guess at the structure, which DFT may not use (2 atoms): 14 s on 4 vCPUs (AMD EPYC).", "r²SCAN+D4 single point (2 atoms, 256 k-points, spin-polarised): 2 s on 4 vCPUs (Intel Xeon).", "r²SCAN+D4 relaxation, 2 runs (2 atoms): 3 s (256 k-points, 5 steps) and 3 s (686 k-points, 4 steps) on 4 vCPUs (Intel Xeon).", "r²SCAN+D4 single point with band energies, 2 runs (2 atoms, 256 k-points): 1 s (bands at 16 k-points) and 2 s (bands at 73 k-points) on 4 vCPUs (Intel Xeon).", "Together these used 1.7 vCPU-minutes."]}}